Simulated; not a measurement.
{"formula": "Hf2NbGa2", "space_group": "P4/mbm", "property": "magnetic ground state among collinear orders", "method": {"name": "r²SCAN", "program": "dft", "known_error": "On metals with no moment on V to Ni or in an f shell in our tests, it told rightly whether a magnet has a net moment or is an antiferromagnet in 4 of 7, gave moments to 7 of 18 that have no magnetic order, and made weak magnets' moments several times too large. Its competing phases and elements may have used any of our builds. Put on one zero, their energies agreed within 0.13 meV per atom in nine of ten, but about one magnetic run in fifty ended in another state."}, "notes": ["The moments are spins alone, and a site's is that within a sphere whose radius is about 0.4 of its atom's shortest bond.", "The values with spin–orbit coupling rest on a further run, with no atom moved and the spins started along c. All the others leave it out."], "caution": "Some of these results are doubtful; see the notes after them.", "values": {"magnetic_order": "antiferromagnetic", "kind_of_order_is_decided_in_this_method": true, "net_moment_μB_per_formula_unit": 0.0, "site_moments_μB": {"Nb": [0.49, -0.49]}, "with_spin_orbit": {"sizes_of_spin_moments_μB": {"Nb": 0.5}}, "without_it_on_the_same_k_points": {"sizes_of_spin_moments_μB": {"Nb": 0.5}}, "list_of_orders": [{"order": "the ground state's order (spins opposed in all of the Nb–Nb pairs at 3.66 Å)", "energy_meV_per_magnetic_atom": -5.4}, {"order": "no moments", "energy_meV_per_magnetic_atom": 0}]}, "structure": {"cell": {"a": 7.089, "c": 3.651}, "sites": [["Hf", "4g", 0.1778, 0.6778, 0], ["Nb", "2b", 0, 0, 0.5], ["Ga", "4h", 0.3754, 0.8754, 0.5]], "relaxed_in": "r²SCAN", "starting_structure": "a calculated one from the Alexandria database"}, "ground_state": {"method": "r²SCAN", "program": "dft", "energy_above_hull_meV_per_atom": 57}, "notes_on_the_results": {"notes": ["By their coarse meshes of k-points, the list's energies can be several meV off.", "Spins are opposed in all of the Nb–Nb pairs at 3.65 Å and in none at 5.01 Å. The spins form alternating (001) layers, 3.7 Å apart. DFT often gives a metal weak moments that the real one lacks, so this one's may not be real.", "This is the lowest state found from ten collinear starts. The list's distances and energies, per Nb, are from rougher runs with fewer k-points, on the structure relaxed from parallel spins. With the two compared states relaxed and with the full k-points, this state lies 6.0 meV per Nb below the state without moments."]}}